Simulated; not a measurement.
{"formula": "Y3Pd2Si3", "space_group": "Cmcm", "property": "relaxed structure and formation energy", "method": {"name": "r²SCAN", "program": "dft", "known_error": "On alloys and other crystals with few anions or none in our tests, it missed measured formation enthalpies by 0.05 eV per atom and volumes by 1.5% on average."}, "notes": ["A learned potential took the relaxation's first steps, and DFT finished it. No distortion of lower symmetry was looked for, except any that an order of spins or orbitals brings, so the crystal may be unstable against one.", "The hull is built from a list of measured and predicted phases of these elements, in the same method. Most of those were relaxed by a learned potential and then loosely by DFT, which in a few left the potential's cell as it was.", "In our tests the cohesive energies of 22 transition metals missed by 0.4 eV per atom on average, and a compound carries its elements' errors in proportion.", "The states at the Fermi level are averaged over about 0.1 eV.", "A label such as Y1 counts that element's sites, in the structure's order.", "Our list of phases has no other structure of this formula, so none was compared."], "values": {"formation_energy_eV_per_atom": -1.01, "energy_above_hull_meV_per_atom": 4, "cohesive_energy_eV_per_atom": 5.33, "band_gap_eV": 0.0, "states_at_fermi_level_per_eV_per_atom": 0.3, "unenhanced_sommerfeld_coefficient_mJ_per_K2_per_mol_of_atoms": 0.7, "density_g_per_cm3": 5.96, "volume_Å3_per_atom": 19.64, "magnetic_order": "none", "dimensions_of_bonding": 3, "is_polar": false, "nearest_neighbours_Å": {"Si–Si": 2.46, "Pd–Si": 2.48, "Y–Si": 3.0}, "neighbours": {"Y1": "5 Si (2 at 3.00, 2 at 3.01 and 1 at 3.08 Å), 4 Pd at 3.13 Å and 6 Y (2 at 3.50 and 4 at 3.73 Å)", "Y2": "7 Si at 3.00 to 3.31 Å, 4 Pd (3 at 3.04 and 1 at 3.14 Å) and 4 Y (1 at 3.50, 1 at 3.64 and 2 at 3.73 Å)", "Pd": "4 Si (2 at 2.48, 1 at 2.59 and 1 at 2.79 Å) and 6 Y (3 at 3.04, 2 at 3.13 and 1 at 3.14 Å)", "Si1": "2 Pd at 2.59 Å (114° apart) and 7 Y (6 at 3.01 and 1 at 3.08 Å)", "Si2": "1 Si at 2.46 Å, 3 Pd (2 at 2.48 and 1 at 2.79 Å) and 6 Y (3 at 3.00, 2 at 3.12 and 1 at 3.31 Å)"}, "shortest_distances_of_other_pairs_Å": {"Pd–Pd": 3.62}, "lowest_mixture_of_other_formulas": [{"formula": "YPdSi", "space_group": "Pmmn", "share_of_atoms": 0.562, "formation_energy_eV_per_atom": -1.052, "structure_is_from": "the Materials Project"}, {"formula": "Y3PdSi3", "space_group": "C2/m", "share_of_atoms": 0.438, "formation_energy_eV_per_atom": -0.965, "structure_is_from": "Alexandria"}], "energy_above_that_mixture_meV_per_atom": 4}, "structure": {"cell": {"a": 4.255, "b": 10.407, "c": 14.189}, "sites": [["Y", "4c", 0, 0.1316, 0.25], ["Y", "8f", 0, 0.4087, 0.1096], ["Pd", "8f", 0, 0.2995, 0.5964], ["Si", "4c", 0, 0.8357, 0.25], ["Si", "8f", 0, 0.1052, 0.0392]], "relaxed_in": "r²SCAN", "before_relaxation": {"source": "a calculated one from the Materials Project", "space_group": "Cmcm", "cell": {"a": 4.251, "b": 10.418, "c": 14.187}, "sites": [["Y", "4c", 0, 0.1324, 0.25], ["Y", "8f", 0, 0.4094, 0.1097], ["Pd", "8f", 0, 0.2989, 0.5964], ["Si", "4c", 0, 0.8365, 0.25], ["Si", "8f", 0, 0.1053, 0.039]]}}, "notes_on_the_results": {"notes": ["The formation energy is relative to hcp Y (ferromagnetic in r²SCAN, unlike the real metal; the moments lower it by about 40 meV per atom), fcc Pd (ferromagnetic in r²SCAN, unlike the real metal; the moments lower it by about 10 meV per atom) and diamond Si.", "The relaxed crystal is itself among the listed phases, one from the Materials Project, and the Materials Project or the COD lists a sample in its space group.", "No lower state came from starting with parallel spins.", "Its electrons could fill whole bands, but these overlap the next by at least 1.76 eV."]}, "run_times": {"relaxation_and_ground_state": ["r²SCAN single point, 2 runs (16 atoms): 10 s (120 k-points, light settings) and 51 s (40 k-points, spin-polarised) on 4 vCPUs (AMD EPYC).", "r²SCAN single point, 3 runs (16 atoms): from 9 s (288 k-points) to 19 s (120 k-points, spin-polarised, light settings) on 16 vCPUs (AMD EPYC), summing to 39 s.", "r²SCAN relaxation (16 atoms, 180 k-points, 8 steps): 85 s on 16 vCPUs (AMD EPYC).", "r²SCAN single point with band energies (16 atoms, 160 k-points, bands at 147 k-points): 17 s on 16 vCPUs (AMD EPYC).", "Together these used 42 vCPU-minutes."]}}